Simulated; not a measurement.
{"formula": "AcNiOsO6", "space_group": "P312", "property": "band gap", "method": {"name": "HSE06, without phonons or spin–orbit coupling", "program": "dft", "known_error": "In our tests on 44 magnetic insulators of 3d metals, HSE06 missed the measured gap, mostly an edge of absorption, by 0.7 eV on average, and was usually too wide."}, "notes": ["Whether the gap is direct is judged in the zone of the magnetic cell, which is twice as large as the crystal's primitive cell and folds its bands.", "HSE06 with spin–orbit coupling isn't set up here for magnets.", "Spin–orbit coupling, which is left out, may change this gap.", "An atomic sphere holds only a third to three quarters of a 4d or 5d ion's spin.", "The remaining notes are on the crystal's structure and ground state.", "The ground state's two gaps alone don't show whether spin–orbit coupling has inverted the bands.", "The magnetic orders were compared without spin–orbit coupling, which is strong on Os, and can change which is lowest.", "r²SCAN+U can choose the wrong magnetic order, or give one to a crystal that really has none."], "caution": "Some of these results are doubtful; see the notes after them.", "values": {"band_gap_eV": 1.29, "gap_type": "indirect", "least_direct_gap_eV": 1.41, "band_gap_with_spin_orbit_eV": null, "sizes_of_the_largest_moments_within_atomic_spheres_μB": {"Ni": 1.69, "Os": 0.46}}, "structure": {"cell": {"a": 5.232, "c": 5.226}, "sites": [["Ni", "1a", 0, 0, 0], ["Ac", "1d", "1/3", "2/3", 0.5], ["Os", "1e", "2/3", "1/3", 0], ["O", "6l", 0.3531, 0.0595, 0.7946]], "relaxed_in": "r²SCAN+U (U = 2.4 eV on Ni)", "starting_structure": "a calculated one from the Alexandria database"}, "ground_state": {"method": "r²SCAN+U", "program": "dft", "energy_above_hull_meV_per_atom": 24, "band_gap_eV": 0.2, "band_gap_with_spin_orbit_eV": 0.08, "magnetic_order": "antiferromagnetic"}, "notes_on_the_results": {"notes": ["HSE06 can hold up moments and open a false gap in a compound of a 4d or 5d metal that is really a metal, as many ruthenates and molybdates are."]}, "run_times": {"this_property": ["HSE06 single point with band energies, 2 runs (18 atoms, 32 k-points, spin-polarised): 74 s (bands at 3 k-points) and 2.9 min (bands at 20 k-points) on 32 vCPUs (Intel Xeon)."]}}